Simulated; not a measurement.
{"formula": "CdSeO4·H2O", "space_group": "P2_1/c", "property": "Seebeck coefficient against doping and temperature", "of": {"carriers": "electrons"}, "method": {"name": "Boltzmann equation at a constant relaxation time, on r²SCAN's bands with spin–orbit coupling", "program": "The DFT code and BoltzTraP2 26.3.1", "known_error": "In our only tests with gaps over 1 eV in r²SCAN, on three oxides and TiCoSb, whose gaps reach 2.2 eV, it fell short of all 14 measured coefficients, typically by a third."}, "notes": ["BoltzTraP2 interpolated the bands from 120 k-points that symmetry leaves distinct, and misses further points near the edges by about 1 meV.", "Each mass is that of one parabolic band with as many electrons and the same conductivity or Seebeck coefficient.", "The values without an axis are for grains of all orientations side by side. In so low a symmetry the axes are the conductivity's principal ones, which are found anew at each doping and temperature.", "While one sign of carrier conducts, the coefficient depends on how the relaxation time changes with energy, and not on its length. The second set of values has scattering in proportion to the density of states, which in doped crystals missed measurements by more, nearly always falling short, and sometimes had the wrong sign.", "The highest power factor is sought among the dopings of 10¹⁷ to 10²¹ per cm³ that give the coefficient the carriers' own sign, and leave the Fermi level within 0.5 eV of the gap.", "Doping only moves the Fermi level in the static crystal's bands, which is crude at 10²¹ per cm³. Phonon drag and polarons are left out, and whether the crystal can be so doped or so heated isn't calculated.", "The remaining notes are on the crystal's structure and ground state.", "The gap in r²SCAN is typically 20 to 30% too narrow, by our tests."], "caution": "Some of these results are doubtful; see the notes after them.", "values": {"net_doping_per_cm3": [1e+18, 1e+19, 1e+20, 1e+21], "seebeck_coefficient_microvolt_per_K": {"300 K": [-387, -198, -61, null], "600 K": [-477, -282, -113, null], "900 K": [-531, -334, -153, null]}, "seebeck_coefficient_with_scattering_by_density_of_states_microvolt_per_K": {"300 K": [-337, -155, -38, null], "600 K": [-428, -235, -76, null], "900 K": [-480, -284, -110, null]}, "seebeck_coefficient_by_axis_microvolt_per_K": {"best conducting": {"300 K": [-387, -198, -61, null], "600 K": [-477, -282, -113, null], "900 K": [-531, -335, -154, null]}, "second": {"300 K": [-387, -198, -61, null], "600 K": [-477, -282, -112, null], "900 K": [-531, -334, -153, null]}, "third": {"300 K": [-386, -197, -61, null], "600 K": [-477, -282, -112, null], "900 K": [-530, -334, -153, null]}}, "conductivity_over_relaxation_time_1e18_per_ohm_m_s": {"300 K": [0.064, 0.63, 6.0, null], "600 K": [0.062, 0.61, 5.9, null], "900 K": [0.06, 0.59, 5.7, null]}, "conductivity_over_relaxation_time_by_axis_1e18_per_ohm_m_s": {"best conducting": {"300 K": [0.067, 0.67, 6.3, null], "600 K": [0.065, 0.65, 6.2, null], "900 K": [0.063, 0.63, 6.1, null]}, "second": {"300 K": [0.066, 0.65, 6.2, null], "600 K": [0.064, 0.63, 6.1, null], "900 K": [0.062, 0.61, 5.9, null]}, "third": {"300 K": [0.058, 0.57, 5.4, null], "600 K": [0.056, 0.56, 5.3, null], "900 K": [0.054, 0.54, 5.2, null]}}, "fermi_level_above_the_conduction_band_bottom_eV": {"300 K": [-0.05, 0.02, 0.17, null], "600 K": [-0.16, -0.03, 0.16, null], "900 K": [-0.29, -0.1, 0.13, null]}, "conductivity_mass_in_electron_masses": {"300 K": [0.44, 0.45, 0.47, null], "600 K": [0.46, 0.46, 0.48, null], "900 K": [0.47, 0.47, 0.49, null]}, "seebeck_mass_in_electron_masses": {"300 K": [0.43, 0.44, 0.45, null], "600 K": [0.44, 0.44, 0.45, null], "900 K": [0.45, 0.45, 0.45, null]}, "highest_power_factor_over_relaxation_time_1e10_W_per_m_K2_s": {"300 K": 2.7, "600 K": 7.6, "900 K": 14}, "doping_at_that_power_factor_per_cm3": {"300 K": 3e+19, "600 K": 7e+19, "900 K": 1e+20}, "seebeck_coefficient_at_that_power_factor_microvolt_per_K": {"300 K": -130, "600 K": -134, "900 K": -136}, "gap_of_these_bands_eV": 3.43}, "structure": {"cell": {"a": 7.69, "b": 7.693, "c": 8.229, "beta": 120.88}, "sites": [["Cd", "4e", 0.208, 0.237, 0.2586], ["H", "4e", 0.1998, -0.0119, 0.5156], ["H", "4e", 0.4159, 0.0703, 0.6157], ["Se", "4e", 0.2627, 0.6161, 0.5174], ["O", "4e", 0.1092, 0.7246, 1.0012], ["O", "4e", 0.1174, 0.0105, 0.8358], ["O", "4e", 0.2704, 0.101, 0.5406], ["O", "4e", 0.343, 0.5065, 0.7169], ["O", "4e", 0.4576, 0.6958, 0.5142]], "relaxed_in": "r²SCAN", "starting_structure": "a measured one from the Crystallography Open Database"}, "ground_state": {"method": "r²SCAN", "program": "dft", "energy_above_hull_meV_per_atom": 0, "magnetic_order": "none"}, "notes_on_the_results": {"notes": ["The bands have a gap of 3.43 eV, against a gap of 3.43 eV without spin–orbit coupling.", "Within 0.3 eV of their bottom, the conduction bands have minima at Γ (one valley).", "A null Seebeck coefficient at one doping is where the Fermi level would lie over 0.5 eV beyond the gap, which wasn't calculated."]}, "run_times": {"this_property": ["r²SCAN+SOC single point with band energies, 3 runs (36 atoms, 3×3×3 k-mesh): from 34 s (bands at 32 k-points) to 38 s (bands at 41 k-points) on 16 vCPUs, summing to 1.8 min.", "BoltzTraP2, band interpolation and Boltzmann transport (36 atoms, 19 bands, 120 irreducible k-points): 7 s on 4 vCPUs (AMD EPYC).", "BoltzTraP2, band interpolation and search for valleys (36 atoms, 19 bands, 120 irreducible k-points): 2 s on 4 vCPUs (AMD EPYC).", "Together these used 29 vCPU-minutes."]}}